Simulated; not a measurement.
{"step": "NHNH* → NHN* + H*", "face": "Cu(111)", "about": "Part of a network of reactions for the thermal atomic layer deposition of Cu on itself. The slab was cut from the crystal at rev-vdW-DF2's lattice (a = 3.608 Å), and is 6.2 Å thick, with its lowest 50% of atoms held. In rev-vdW-DF2's tests of this slab with Cl, CO and an adatom, a finer k-mesh than the energies' moved an energy of adsorption by up to 0.02 eV (1.4%), a wider cell (where the site was the same) by 0.03 eV (2.2%), and more held layers by 0.04 eV (3.0%), where the percentages are of those energies' mean size.", "method": "Plane-wave PAW DFT in our DFT code. rev-vdW-DF2 made the structures and vibrations, from starts that learned potentials proposed, and r²SCAN+rVV10, optB88-vdW and RPBE are single points on those structures. optB88-vdW is close kin to rev-vdW-DF2, so their agreement shows little, and RPBE has no dispersion, so it binds large fragments too weakly. A star marks what is adsorbed. Each fragment is alone in its cell on a clean face, where a film that grows is crowded and rough. Energies are electronic, with no zero-point energy unless they say so. The slab is Cu64, with its lowest 32 atoms held, in a cell of 0.90 nm² by 22.5 Å, with a dipole correction. Its k-mesh is 2×2 shifted for structures and 4×4 shifted for energies, which are extrapolated from a Gaussian smearing of 0.2 eV. Each energy had a search for lower electronic states. rev-vdW-DF2's also tested for a magnet, and the other methods have spin only where it found one. Wavenumbers are with the slab held still, so by the reduced mass the stretch of a bond to one of its atoms is too low, by up to about half where that atom is much the lighter. Reactants and products are each at their lowest found, and apart, from runs that aren't among those timed here. Free molecules and solids were relaxed in rev-vdW-DF2 too, in cells and meshes of their own, and each method has one cutoff for them and the slab. Atoms count as bonded within 1.22 times the sum of their covalent radii plus 0.1 Å, and hollows of different stacking aren't told apart.", "search": "The learned potential PET-MAD began 18 scans and 40 guesses with the bonds half made, and refined the lowest, which it also tried at 24 other places. Another learned potential climbed from 32 copies of the lowest tops. DFT tried 4 of the lowest paths, and a lower one may exist. Moves between sites and conformers are taken to be faster than the step. One calculator jumped between all these structures, which is the likely cause of any warning on its trajectory's energy.", "known_errors": ["Against 15 barriers of small molecules on Ru, Rh, Ir and NiAl, derived from measurements (three are those of functionals that match molecular beams, one of them RPBE), the mean absolute error was 0.41 eV (46% of the mean size) in rev-vdW-DF2, 0.50 (55%) in r²SCAN+rVV10, 0.35 (39%) in optB88-vdW and 0.16 (18%) in RPBE. On average rev-vdW-DF2 put the 7 from the gas 0.56 eV (77%) too low, the 5 splittings on the surface 0.29 eV (31%) too low and the 3 recombinations 0.28 eV (22%) too high. In rev-vdW-DF2, 29 differences between them of over 0.2 eV (0.87 on average) were 58% off, and 86% had the right sign. So rev-vdW-DF2 missed our pass mark (0.2 eV and 25%, with differences under 50% off and 85% right in sign). RPBE met it. Trends between faces are barely tested. No measured case had a halogen, a precursor or a large ligand, or was on Mo or a silicide.", "A random 162 steps were searched again on PET-MAD alone, about three times as hard and from another seed. In rev-vdW-DF2 its top was over 0.1 eV lower (about 14% of a typical barrier) in 24, and that much higher in 11. Only 10 of the lower ones were converged saddles that lead to the products, and those were at most 0.5 eV lower.", "As a test of the program alone, VASP made r²SCAN+rVV10 single points on the same structures for 1099 steps of smaller fragments without spin. Its barriers differed from our DFT code's by a mean 0.004 eV (0.6% of their mean size), and by at most 0.03."], "outcome": "The top is a saddle that was converged on DFT's forces, with a negative curvature along its mode. DFT relaxations from its two sides gave the structures before and after it. Those could stop at 0.05 eV/Å, so either may be a shelf and no true minimum.", "top_above_the_reactants_eV": {"rev-vdW-DF2": 1.19, "r²SCAN+rVV10": 1.27, "optB88-vdW": 1.2, "RPBE": 1.15, "range": "0.12 eV, 10% of their mean size (0.08 eV without RPBE)"}, "top_above_the_free_molecule_eV": {"rev-vdW-DF2": 0.23, "r²SCAN+rVV10": -0.07, "optB88-vdW": 0.29, "RPBE": 1.06, "range": "1.13 eV, 274% of their mean size (0.36 eV without RPBE)", "signs": "differ"}, "reaction_energy_eV": {"rev-vdW-DF2": 0.37, "r²SCAN+rVV10": 0.41, "optB88-vdW": 0.35, "RPBE": 0.18, "range": "0.23 eV, 70% of their mean size (0.06 eV without RPBE)", "signs": "agree"}, "rates": {"about": "By transition-state theory, at kT/h over the highest in free energy of the top and the two sides, with no tunnelling, diffusion or count of equivalent paths. Where two fragments meet, a constant is per site, and is to be multiplied by both coverages. The adsorbate's atoms vibrate harmonically on a rigid slab, with imaginary modes and those under 50 cm⁻¹ raised to that, which understates the entropy of what is loosely bound.", "°C": [200, 300, 400], "forward": {"rev-vdW-DF2_zero_point_change_to_the_top_eV": -0.2, "rev-vdW-DF2_prefactor_over_the_top_at_300_°C_per_s": "9.5e+12", "log10_rate_constant_per_s": {"rev-vdW-DF2": [2.4, 4.3, 5.6], "r²SCAN+rVV10": [1.5, 3.6, 5.0], "optB88-vdW": [2.3, 4.2, 5.5], "RPBE": [2.7, 4.6, 5.9], "range": [1.2, 1.0, 0.9], "range_without_RPBE": [0.9, 0.7, 0.6]}}, "backward": {"rev-vdW-DF2_zero_point_change_to_the_top_eV": -0.04, "rev-vdW-DF2_prefactor_over_the_top_at_300_°C_per_s": "4.1e+12", "log10_rate_constant_per_s": {"rev-vdW-DF2": [4.3, 5.8, 6.8], "r²SCAN+rVV10": [3.9, 5.4, 6.5], "optB88-vdW": [4.0, 5.6, 6.6], "RPBE": [2.6, 4.4, 5.7], "range": [1.7, 1.4, 1.1], "range_without_RPBE": [0.4, 0.4, 0.3]}}, "from_the_gas": {"about": "Of an ideal gas that is trapped at every collision, and then either leaves or takes this step, on 15 sites a nm².", "collisions_per_site_and_s_at_10_Pa": [15000.0, 13000.0, 12000.0], "log10_chance_per_collision": {"rev-vdW-DF2": [-4.8, -4.5, -4.2], "r²SCAN+rVV10": [-1.6, -1.9, -2.0], "optB88-vdW": [-5.4, -5.0, -4.7], "RPBE": [-13.6, -11.8, -10.4], "range": [12.0, 9.9, 8.4], "range_without_RPBE": [3.8, 3.1, 2.7]}}}, "in_rev-vdW-DF2": {"apart": {"NHNH*": "N to 2 Cu (×2)", "H*": "H to 3 Cu", "NHN*": "N to 2 Cu"}, "along_the_path": {"before": {"eV_against_the_top_on_the_structures_mesh": -1.15, "parting_N1–H2_Å": 1.03, "bonded": "N to 2 Cu (×2)"}, "top": {"eV_against_the_top_on_the_structures_mesh": 0.0, "parting_N1–H2_Å": 1.56, "bonded": "N to 1 Cu (×2); H to 2 Cu"}, "after": {"eV_against_the_top_on_the_structures_mesh": -0.75, "parting_N1–H2_Å": 3.26, "bonded": "N to 1 Cu (×2); H to 3 Cu"}}, "at_the_top": {"bonds_to_the_slab_Å": {"N1–Cu(s)": [1.96], "H2–Cu(s)": [1.79, 1.84], "N3–Cu(s)": [1.98]}, "own_bonds_Å": {"N1–N3": 1.28, "N3–H4": 1.04}, "bader_charge_e": -0.58, "bader_charges_e": {"N1": -0.37, "H2": -0.05, "N3": -0.52, "H4": 0.36}, "work_function_eV": {"clean": 5.02, "with_it": 4.74}, "d_band_centre_of_the_bonded_atoms_when_clean_eV": -2.44, "largest_move_of_a_slab_atom_Å": 0.14, "wavenumbers_cm-1": "1035i 95 189 263 327 402 641 823 1004 1228 1312 3174", "structure_Å": "N1 0.00 0.00 1.71; H2 -1.49 0.22 1.31; N3 0.74 1.04 1.84; H4 0.38 1.73 2.53; Cu(s) 0.36 -0.97 0.04; Cu(s) -2.27 -0.85 0.03; Cu(s) -1.03 1.35 0.00; Cu(s) 1.64 1.40 0.11"}}, "notes": ["No barrier was sought between the gas and its adsorbed state."], "run_times": ["a search for a fragment's poses with the learned potential PET-MAD (68 atoms): 215 s on 16 vCPUs (Intel Xeon).", "a search for a step's saddles with the learned potential PET-MAD (68 atoms): 1,281 s on 16 vCPUs (AMD EPYC).", "rev-vdW-DF2 search for a saddle and its ends in our DFT code, with the learned potential PET-MAD choosing the steps, 2 runs (68 atoms): 539 to 762 s each on 16 vCPUs (AMD EPYC, Intel Xeon).", "rev-vdW-DF2 relaxation of a slab in our DFT code (64 atoms): 33 s on 16 vCPUs (AMD EPYC).", "rev-vdW-DF2 single point on a slab in our DFT code, with a search for lower electronic states, 3 runs (64 to 68 atoms): 61 to 601 s each on 16 vCPUs (AMD EPYC, Intel Xeon).", "r²SCAN+rVV10 single point on a slab in our DFT code, with a search for lower electronic states, 2 runs (64 to 68 atoms): 156 to 212 s each on 16 vCPUs (AMD EPYC, Intel Xeon).", "optB88-vdW single point on a slab in our DFT code, with a search for lower electronic states, 2 runs (64 to 68 atoms): 51 to 130 s each on 16 vCPUs (AMD EPYC, Intel Xeon).", "RPBE single point on a slab in our DFT code, with a search for lower electronic states, 2 runs (64 to 68 atoms): 42 to 58 s each on 16 vCPUs (AMD EPYC, Intel Xeon).", "searches for saddles and their ends with a learned potential, and not DFT (68 atoms): 13 s on one shared H100.", "rev-vdW-DF2 force constants of an adsorbate by finite differences in our DFT code (68 atoms): 341 s on 16 vCPUs (AMD EPYC)."]}